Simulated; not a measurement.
{"formula": "C10H6Cl4GaNSe2", "space_group": "P-1", "property": "electric field gradients and quadrupole couplings", "method": {"name": "r²SCAN+rVV10", "program": "dft", "known_error": "In our tests on 74 crystals, 83 quadrupole couplings of various elements lay typically 10% from the measured ones, and within 25% four times in five, though small ones can be far off."}, "notes": ["The gradients are for atoms at rest. Vzz is the tensor's principal value of largest size. A coupling is the size of eQVzz/h, for the isotope's tabulated quadrupole moment Q (Stone, IAEA, INDC(NDS)-0833, 2021). A site's number counts its element's sites in the structure's order.", "Our tests had no ²H, and no ¹⁴N in a molecule. Where water or a CH₃, NH₃ or NH₄ group turns, a measured coupling is an average, and can be far smaller."], "caution": "Some of these results are doubtful; see the notes after them.", "structure": {"cell": {"a": 7.485, "b": 9.76, "c": 10.176, "alpha": 100.22, "beta": 104.69, "gamma": 94.38}, "sites": [["N", "2i", 0.0676, 0.3714, 0.4894], ["H", "2i", 0.0676, 0.8969, 0.1907], ["H", "2i", 0.2052, 0.6827, 0.2299], ["H", "2i", 0.2668, 0.326, 0.7233], ["H", "2i", 0.3878, 0.6667, 0.465], ["H", "2i", 0.3953, 0.1047, 0.7549], ["H", "2i", 0.438, 0.8674, 0.6615], ["Ga", "2i", 0.3769, 0.2928, 0.091], ["C", "2i", 0.1037, 0.1359, 0.3874], ["C", "2i", 0.136, 0.2518, 0.503], ["C", "2i", 0.1495, 0.8919, 0.2938], ["C", "2i", 0.1767, 0.0083, 0.4043], ["C", "2i", 0.2251, 0.771, 0.3156], ["C", "2i", 0.2433, 0.2375, 0.6374], ["C", "2i", 0.2823, -0.001, 0.54], ["C", "2i", 0.3125, 0.1155, 0.6538], ["C", "2i", 0.3285, 0.7621, 0.4486], ["C", "2i", 0.3562, 0.874, 0.5589], ["Se", "2i", 0.0384, 0.8359, 0.7804], ["Se", "2i", 0.0691, 0.6122, 0.6741], ["Cl", "2i", 0.1239, 0.3562, 0.974], ["Cl", "2i", 0.3244, 0.0673, 0.0864], ["Cl", "2i", 0.3833, 0.677, 0.9907], ["Cl", "2i", 0.4412, 0.4148, 0.3039]], "relaxed_in": "r²SCAN+rVV10", "starting_structure": "a measured one from the Crystallography Open Database"}, "values": {"sites": {"N": {"Vzz_1e21_V_per_m2": -7.57, "asymmetry": 0.17, "isotope": "14N", "quadrupole_coupling_size_MHz": 3.74, "highest_NQR_line_MHz": 2.96}, "H1": {"Vzz_1e21_V_per_m2": 2.82, "asymmetry": 0.08, "isotope": "2H", "quadrupole_coupling_size_MHz": 0.195, "highest_NQR_line_MHz": 0.15}, "H2": {"Vzz_1e21_V_per_m2": 2.84, "asymmetry": 0.05, "isotope": "2H", "quadrupole_coupling_size_MHz": 0.196, "highest_NQR_line_MHz": 0.15}, "H3": {"Vzz_1e21_V_per_m2": 2.84, "asymmetry": 0.08, "isotope": "2H", "quadrupole_coupling_size_MHz": 0.196, "highest_NQR_line_MHz": 0.151}, "H4": {"Vzz_1e21_V_per_m2": 2.83, "asymmetry": 0.03, "isotope": "2H", "quadrupole_coupling_size_MHz": 0.196, "highest_NQR_line_MHz": 0.148}, "H5": {"Vzz_1e21_V_per_m2": 2.77, "asymmetry": 0.06, "isotope": "2H", "quadrupole_coupling_size_MHz": 0.191, "highest_NQR_line_MHz": 0.146}, "H6": {"Vzz_1e21_V_per_m2": 2.8, "asymmetry": 0.06, "isotope": "2H", "quadrupole_coupling_size_MHz": 0.193, "highest_NQR_line_MHz": 0.148}, "Ga": {"Vzz_1e21_V_per_m2": -1.94, "asymmetry": 0.39, "isotope": "69Ga", "quadrupole_coupling_size_MHz": 8.01, "highest_NQR_line_MHz": 4.1}, "C1": {"Vzz_1e21_V_per_m2": -2.78, "asymmetry": 0.49}, "C2": {"Vzz_1e21_V_per_m2": -2.19, "asymmetry": 0.97}, "C3": {"Vzz_1e21_V_per_m2": 3.25, "asymmetry": 0.3}, "C4": {"Vzz_1e21_V_per_m2": 2.05, "asymmetry": 0.65}, "C5": {"Vzz_1e21_V_per_m2": 3.34, "asymmetry": 0.05}, "C6": {"Vzz_1e21_V_per_m2": 2.56, "asymmetry": 0.72}, "C7": {"Vzz_1e21_V_per_m2": 3.0, "asymmetry": 0.27}, "C8": {"Vzz_1e21_V_per_m2": 3.38, "asymmetry": 0.29}, "C9": {"Vzz_1e21_V_per_m2": 3.89, "asymmetry": 0.05}, "C10": {"Vzz_1e21_V_per_m2": 3.09, "asymmetry": 0.21}, "Se1": {"Vzz_1e21_V_per_m2": 26.4, "asymmetry": 0.81}, "Se2": {"Vzz_1e21_V_per_m2": 41.7, "asymmetry": 0.79}, "Cl1": {"Vzz_1e21_V_per_m2": 17.6, "asymmetry": 0.11, "Vzz_axis": "towards a neighbouring Ga", "isotope": "35Cl", "quadrupole_coupling_size_MHz": 34.7, "highest_NQR_line_MHz": 17.4}, "Cl2": {"Vzz_1e21_V_per_m2": 15.9, "asymmetry": 0.03, "Vzz_axis": "towards a neighbouring Ga", "isotope": "35Cl", "quadrupole_coupling_size_MHz": 31.5, "highest_NQR_line_MHz": 15.7}, "Cl3": {"Vzz_1e21_V_per_m2": 16.6, "asymmetry": 0.24, "Vzz_axis": "towards a neighbouring Ga", "isotope": "35Cl", "quadrupole_coupling_size_MHz": 32.8, "highest_NQR_line_MHz": 16.6}, "Cl4": {"Vzz_1e21_V_per_m2": 16.4, "asymmetry": 0.07, "Vzz_axis": "towards a neighbouring Ga", "isotope": "35Cl", "quadrupole_coupling_size_MHz": 32.5, "highest_NQR_line_MHz": 16.3}}}, "ground_state": {"method": "r²SCAN+rVV10", "program": "dft", "energy_above_hull_meV_per_atom": 221, "magnetic_order": "none"}, "notes_on_the_results": {"notes": ["By Löwdin's projections, Cl1's p orbital along the axis of Vzz holds 1.62 electrons, and the two across it 1.92 each on average; Cl3's p orbital along the axis of Vzz holds 1.63 electrons, and the two across it 1.91 each on average; Cl4's p orbital along the axis of Vzz holds 1.64 electrons, and the two across it 1.92 each on average. These counts move charge from anions to cations, so they compare only between sites with like neighbours, and to about 0.03 electron. In our tests such counts followed large changes of a gradient, but not always those of about 10%.", "Where the asymmetry is near 1, Vzz's sign and axis say little.", "The remaining notes are on the crystal's structure and ground state.", "Its volume ends 6% smaller than in the measured structure from which it began. The calculation leaves out thermal and zero-point expansion.", "In our tests on crystals of molecules, so narrow a gap in r²SCAN+rVV10 was typically 25 to 40% narrower than HSE06's, which may itself be too narrow."]}, "run_times": {"this_property": ["r²SCAN+rVV10 single point with electric field gradients (48 atoms, 60 k-points): 40 s on 16 vCPUs (Intel Xeon).", "r²SCAN+rVV10 single point (48 atoms, 60 k-points): 28 s on 16 vCPUs (AMD EPYC).", "Together these used 18 vCPU-minutes."]}}